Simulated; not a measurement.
{"formula": "AgBi2SbS6", "space_group": "R3", "property": "orbital make-up of the electronic states", "method": {"name": "r²SCAN+rVV10, with Löwdin's projections of the states", "program": "our DFT code", "known_error": "In our tests on 61 crystals, our DFT code and VASP agreed within 0.05 eV on a centre and 1 point on a share nine times in ten, but another choice of orbitals often changes a share by 10 to 60% of itself, and typically moves a centre by 0.1 eV, or by 0.3 for an early metal's d and 0.7 for a metal's p."}, "notes": ["Our DFT code projects the states on free atoms' orbitals, made orthogonal by Löwdin's method, and our own script averages over energy, so counts and shares are approximate.", "A shell's centre is the mean energy of the middle 80% of its filled states, over all its element's atoms, and its marks are the means around their 10% and 90% points. Its count includes its share of the bonds, so a formally empty shell has one too.", "Energies are from the valence-band top, and states are counted down to −12 eV, or −17 for Bi 6s, Bi 6p, Sb 5s, Sb 5p and S 3p. A shell may have gaps between its marks, so its centre is a mean and needn't be a level. Weight in a distant band can pull a mark far out, and the centre too.", "The shares of the highest filled and the lowest empty state are means over any states that are degenerate with them. Those within 0.3 eV can differ, since a flatter band nearby can outweigh that state.", "The rest of the states lies in shells that aren't named, such as most elements' outer s, or in no orbital, as between the atoms. Most metals' empty p shells aren't projected on, so their neighbours' counts and shares take in part of that weight.", "These states are calculated without spin–orbit coupling, which would split Bi 6p and Sb 5p.", "The remaining notes are on the crystal's structure and ground state.", "r²SCAN+rVV10 puts Cu's and Ag's filled d levels too high, so such a compound's gap is typically 0.6 to 1.1 eV too narrow, and can close."], "values": {"filled_shells": {"Ag 4d": {"electrons_per_atom": 9.8, "centre_eV": -3.2, "lower_mark_eV": -4.5, "upper_mark_eV": -1.4}, "Bi 6s": {"electrons_per_atom": 2.0, "centre_eV": -10.11, "lower_mark_eV": -13.7, "upper_mark_eV": -3.2}, "Bi 6p": {"electrons_per_atom": 2.1, "centre_eV": null, "lower_mark_eV": null, "upper_mark_eV": -1.9}, "Sb 5s": {"electrons_per_atom": 1.4, "centre_eV": -10.45, "lower_mark_eV": -14.7, "upper_mark_eV": -6.8}, "Sb 5p": {"electrons_per_atom": 2.5, "centre_eV": null, "lower_mark_eV": null, "upper_mark_eV": -2.6}, "S 3p": {"electrons_per_atom": 4.7, "centre_eV": -2.5, "lower_mark_eV": -5.6, "upper_mark_eV": -0.6}}, "shares_within_0.3_eV_of_the_valence_band_top_percent": {"S 3p": 78, "Ag 4d": 11, "Bi 6s": 6, "Bi 6p": 1, "the rest": 3}, "shares_within_0.3_eV_of_the_conduction_band_bottom_percent": {"S 3p": 62, "Sb 5s": 23, "Bi 6p": 5, "Ag 4d": 1, "Sb 5p": 1, "the rest": 7}, "shares_of_the_highest_filled_state_percent": {"S 3p": 81, "Ag 4d": 10, "Bi 6s": 6, "Bi 6p": 1, "the rest": 2}, "shares_of_the_lowest_empty_state_percent": {"S 3p": 69, "Sb 5s": 20, "Bi 6s": 2, "Bi 6p": 1, "the rest": 7}}, "structure": {"cell": {"a": 6.931, "c": 17.429}, "sites": [["Ag", "3a", 0, 0, 0], ["Bi", "3a", 0, 0, 0.2288], ["Bi", "3a", 0, 0, 0.7499], ["Sb", "3a", 0, 0, 0.4355], ["S", "9b", 0.0057, 0.4038, 0.1815], ["S", "9b", 0.0588, 0.6799, 0.0072]], "relaxed_in": "r²SCAN+rVV10", "starting_structure": "a calculated one from the Alexandria database"}, "ground_state": {"method": "r²SCAN+rVV10", "program": "our DFT code", "energy_above_hull_meV_per_atom": 69, "magnetic_order": "none"}, "notes_on_the_results": {"notes": ["Part of Bi 6p lies far down, among the s bands, which pull its lower mark down to −12.0 eV, and can pull its centre too, which comes out at −4.32 eV, so neither is given as a value.", "Part of Sb 5p lies far down, among the s bands, which pull its lower mark down to −13.2 eV, and can pull its centre too, which comes out at −6.42 eV, so neither is given as a value."]}, "run_times": {"this_property": ["Our DFT code, r²SCAN+rVV10 single point with density of states (10 atoms, 5×5×5 k-mesh, 10×10×10 k-mesh for the density of states): 32 s on 16 vCPUs (AMD EPYC)."]}}